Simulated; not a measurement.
{"material": "amorphous SiO₂/largely crystalline HfO₂ with an oxide layer of 75% Dy and 25% Lu", "family": "dipole layers between amorphous silica and largely crystalline hafnia", "design": {"dopant": "Dy", "codopant": "Lu", "share": 25}, "added_cations_1e14_per_cm2": {"Dy": 5.44, "Lu": 1.81}, "method": "Learned potentials made this structure. NEP89 quenched the two films, and PET-MAD relaxed them, and then, with every mass set to 25 u, melted the middle of the stack at 5000 K, held it at 3200 K for 4.5 ps, cooled it to 1400 K in 9 ps and then to 100 K, and relaxed it. r²SCAN in our DFT code at 500 eV (PAW, Γ point, dipole correction) then relaxed it for up to 12 steps, towards 0.12 eV/Å. Atoms tagged 0 stayed where the potentials put them, and those tagged 2 moved as one body. The undoped stacks' and crystalline oxides' values were calculated beforehand in our DFT code, with the same PAW files. A threshold shift is the vacuum step of a blank, which is the same stack with a layer of HfO₂, less this stack's. The learned potential is poor for open 4f shells, so it melted Y in place of Dy, and only the DFT relaxation tells the two apart. There Dy is trivalent, with its 4f electrons held in the core, so their levels are left out of the gap.", "check_against_measurements": "This method missed its check: for six elements, differences between mean shifts were 0.32 V off, where 0.25 was allowed and predicting no change gives 0.44. That supports a large change's direction, and not its size. The other quantities are unchecked. Measured with Dy alone, in other stacks: about −0.25 V from a 1 nm cap, of which an unknown share reached the interface (Van Elshocht et al., Journal of Vacuum Science and Technology B 27, 209, 2009). No measured shift was compared for Lu.", "limits": "There is no silicon channel, gate metal or fixed charge, and the layer was put at the interface by hand. The potentials have no explicit long-range electrostatics. PET-MAD's energies favour large dipoles more than r²SCAN's do, so it probably exaggerates differences between layers. The slab's free faces can set its gap. The melt's height is fixed by an assumed volume for each oxide, which the added thickness mostly repeats.", "note": "This is one small glass. Its step scatters from glass to glass by 0.6 to 1.2 V, depending on the layer, so only the mean of many is a prediction. A state's shares are as our DFT code divides it among the atoms, and another division would give other shares.", "caution": "Some of these results are doubtful; see the notes after them.", "zero_of_the_shifts": "The blank only adds HfO₂ to HfO₂, which should shift nothing, yet its vacuum step lies 0.26 ± 0.05 V from that of the stack with no layer, for an unknown cause. So the zero of these shifts is unsure by about that much, and those from the blank were mostly more negative than the measured ones.", "threshold_shift_of_all_cells_V": {"mean": -0.38, "standard_error": 0.07, "cells": 128, "mean_from_the_stack_with_no_layer": -0.116}, "r2SCAN": {"vacuum_step_hafnia_less_silica_eV": -0.72, "slab_gap_eV": 4.028, "highest_filled_state_shares": {"O": 0.93, "Si": 0.0, "Hf": 0.03, "Dy": 0.01, "Lu": 0.03}, "lowest_empty_state_shares": {"O": 0.51, "Si": 0.02, "Hf": 0.43, "Dy": 0.04, "Lu": 0.01}, "threshold_shift_V": -0.694, "largest_force_left_eV_per_angstrom": 1.284, "dopants": {"Dy": {"effective_coordination_number": 5.24, "oxygen_bond_angstrom": 2.253, "share_of_its_oxygens_on_Si": 0.6, "share_of_its_oxygens_on_Hf": 0.44}, "Lu": {"effective_coordination_number": 5.72, "oxygen_bond_angstrom": 2.227, "share_of_its_oxygens_on_Si": 0.58, "share_of_its_oxygens_on_Hf": 0.42}}, "Si_O_Si_bridges": 40, "oxygens_on_one_Si": 16, "O_O_bonds": 0}, "structure_from_the_learned_potentials": {"cell_angstrom": [10.5, 10.5, 29.0], "elements": "O O O O O Si Si O Si Si Si O Si Si O O O Si O Si Si O O Si Si Si O O O O O Si O O O O O O O O Si O O O Si O O O O O O O O Si O O O Si Si O Si Si Si O Si O Si O O O O O Hf O O O Hf O Hf O O O O O O O Hf O O O Hf Hf O O O O Hf O O O O O O Hf Hf O Hf O Hf O O Hf O O Hf Hf O O Hf O Hf O Hf O Hf O Hf O O Hf O Hf O O Hf O O O O O O O Hf Hf O O Dy Dy O O Dy Dy O Dy O O O O Lu O Lu Dy O O", "tags": "10101100000011110010110100110001001100111010000101011100101101001011011021122222121211221221222121211111111222211122211221121112221212122121121111111111111111111111", "positions_angstrom": [[8.447, 6.029, 12.341], [6.463, 9.793, 5.254], [5.394, 2.207, 12.575], [7.145, 3.904, 5.634], [3.991, 0.693, 15.735], [9.206, 0.855, 9.021], [5.062, 9.721, 6.092], [4.737, 3.018, 6.178], [2.286, 0.317, 6.171], [1.471, 7.931, 7.44], [6.609, 5.971, 8.527], [3.157, 4.156, 7.908], [0.618, 5.924, 14.716], [8.676, 6.035, 10.768], [1.325, 8.134, 9.029], [2.271, 5.514, 14.588], [5.326, 6.929, 8.152], [5.747, 4.28, 6.369], [0.343, 7.418, 14.17], [3.699, 2.698, 7.367], [8.866, 0.048, 11.942], [2.047, 5.79, 9.996], [3.79, 0.089, 5.535], [3.202, 4.265, 14.07], [8.681, 3.822, 6.202], [6.807, 9.943, 8.521], [9.325, 10.351, 10.334], [1.818, 7.926, 11.593], [4.597, 8.189, 5.982], [6.177, 4.528, 7.92], [0.676, 4.201, 8.546], [1.962, 2.697, 11.727], [8.748, 3.639, 7.822], [8.982, 10.395, 5.314], [10.027, 6.874, 10.383], [7.169, 6.134, 10.054], [1.889, 9.407, 6.883], [8.011, 6.479, 7.806], [9.8, 2.194, 9.657], [7.562, 0.857, 8.834], [2.154, 4.391, 9.179], [4.516, 2.015, 8.586], [3.848, 4.641, 17.612], [9.978, 0.842, 7.531], [9.97, 1.032, 5.915], [5.452, 10.163, 7.631], [8.366, 7.775, 5.492], [2.564, 3.159, 10.224], [2.732, 6.909, 7.188], [2.583, 1.182, 11.864], [0.962, 0.732, 5.307], [0.456, 2.955, 11.883], [1.137, 9.865, 14.507], [1.167, 7.177, 10.33], [9.45, 2.54, 5.555], [2.49, 1.681, 7.045], [1.32, 4.548, 18.847], [7.912, 9.303, 5.833], [6.095, 9.077, 11.486], [6.41, 9.155, 9.875], [9.066, 6.73, 6.546], [5.861, 3.259, 13.724], [4.341, 6.862, 6.843], [4.889, 5.607, 5.938], [10.276, 8.97, 14.208], [9.337, 5.275, 5.864], [9.743, 3.677, 9.079], [5.937, 7.695, 12.244], [0.046, 7.358, 6.876], [9.116, 4.477, 10.369], [7.295, 9.962, 12.202], [7.828, 9.237, 7.466], [9.556, 9.457, 22.206], [6.334, 3.936, 17.875], [3.891, 2.422, 20.143], [0.169, 0.707, 21.927], [6.888, 7.707, 23.297], [5.736, 2.457, 23.736], [4.297, 2.455, 22.217], [2.928, 9.449, 23.679], [0.921, 0.915, 19.077], [0.484, 5.958, 23.742], [10.171, 10.29, 17.246], [5.737, 5.96, 23.736], [6.315, 6.359, 15.874], [9.325, 2.637, 20.06], [6.888, 4.208, 23.302], [2.927, 5.952, 23.69], [4.445, 9.575, 20.086], [0.17, 4.206, 21.93], [9.553, 2.458, 22.209], [3.22, 7.9, 19.506], [2.891, 0.706, 21.732], [5.417, 4.205, 21.921], [2.928, 2.448, 23.695], [7.011, 9.092, 18.726], [9.555, 5.958, 22.205], [9.442, 9.263, 20.096], [0.484, 2.455, 23.746], [9.18, 4.173, 18.056], [6.86, 6.086, 19.2], [2.82, 2.222, 17.855], [9.232, 7.769, 17.954], [6.485, 0.551, 19.561], [10.342, 5.874, 18.317], [4.176, 9.001, 14.587], [8.241, 9.538, 17.012], [5.418, 7.704, 21.911], [4.299, 5.953, 22.216], [2.894, 7.693, 21.731], [8.175, 2.461, 23.674], [8.037, 7.665, 19.667], [8.009, 0.869, 18.094], [3.933, 5.976, 20.032], [1.636, 7.703, 23.316], [1.635, 4.202, 23.322], [8.144, 4.207, 21.718], [0.348, 2.382, 16.599], [5.591, 5.819, 17.584], [8.144, 0.711, 21.717], [6.885, 0.708, 23.3], [9.346, 6.022, 20.07], [2.995, 0.662, 19.424], [8.175, 9.458, 23.667], [3.13, 4.179, 19.536], [1.355, 7.347, 18.76], [9.828, 1.886, 18.277], [2.892, 4.195, 21.738], [0.485, 9.455, 23.744], [4.301, 9.454, 22.208], [1.965, 9.43, 20.119], [1.637, 0.703, 23.318], [4.438, 7.65, 17.811], [0.172, 7.708, 21.922], [7.735, 4.022, 19.511], [5.737, 9.457, 23.73], [8.176, 5.961, 23.669], [0.484, 5.852, 16.359], [8.146, 7.705, 21.715], [9.004, 9.045, 15.188], [2.694, 9.742, 17.682], [5.415, 0.707, 21.915], [0.464, 9.251, 18.85], [4.52, 9.377, 16.572], [9.829, 9.473, 12.717], [3.099, 3.118, 15.197], [2.694, 9.398, 12.848], [6.66, 6.252, 13.707], [5.984, 2.345, 15.049], [7.18, 4.084, 13.407], [1.776, 3.981, 16.682], [5.66, 0.316, 14.106], [6.652, 2.411, 19.971], [4.429, 1.568, 10.633], [2.821, 3.744, 12.625], [8.753, 1.511, 12.556], [4.758, 10.024, 11.78], [5.039, 0.688, 18.211], [4.82, 2.484, 16.947], [4.82, 4.6, 13.93], [9.197, 3.645, 12.662], [1.749, 0.712, 16.262], [10.291, 4.725, 14.106], [6.458, 9.834, 16.008]]}, "structure_after_r2SCAN": {"cell_angstrom": [10.5, 10.5, 29.0], "elements": "O O O O O Si Si O Si Si Si O Si Si O O O Si O Si Si O O Si Si Si O O O O O Si O O O O O O O O Si O O O Si O O O O O O O O Si O O O Si Si O Si Si Si O Si O Si O O O O O Hf O O O Hf O Hf O O O O O O O Hf O O O Hf Hf O O O O Hf O O O O O O Hf Hf O Hf O Hf O O Hf O O Hf Hf O O Hf O Hf O Hf O Hf O Hf O O Hf O Hf O O Hf O O O O O O O Hf Hf O O Dy Dy O O Dy Dy O Dy O O O O Lu O Lu Dy O O", "tags": "10101100000011110010110100110001001100111010000101011100101101001011011021122222121211221221222121211111111222211122211221121112221212122121121111111111111111111111", "positions_angstrom": [[8.494, 6.408, 12.268], [6.463, 9.793, 5.254], [5.606, 2.332, 12.248], [7.145, 3.904, 5.634], [4.13, 0.743, 15.307], [9.169, 0.876, 8.984], [5.062, 9.721, 6.092], [4.737, 3.018, 6.178], [2.286, 0.317, 6.171], [1.471, 7.931, 7.44], [6.609, 5.971, 8.527], [3.157, 4.156, 7.908], [0.766, 5.925, 14.271], [8.759, 6.086, 10.756], [1.395, 8.111, 9.025], [2.421, 5.556, 14.171], [5.326, 6.929, 8.152], [5.747, 4.28, 6.369], [0.482, 7.4, 13.761], [3.699, 2.698, 7.367], [8.845, -0.105, 11.804], [2.121, 5.702, 9.994], [3.79, 0.089, 5.535], [3.351, 4.302, 13.689], [8.681, 3.822, 6.202], [6.807, 9.943, 8.521], [9.277, 10.29, 10.193], [1.989, 7.832, 11.522], [4.597, 8.189, 5.982], [6.177, 4.528, 7.92], [0.676, 4.201, 8.546], [2.009, 2.445, 11.66], [8.748, 3.639, 7.822], [8.982, 10.395, 5.314], [10.139, 6.816, 10.286], [7.24, 6.05, 10.03], [1.889, 9.407, 6.883], [8.011, 6.479, 7.806], [9.743, 2.207, 9.689], [7.518, 0.892, 8.804], [2.15, 4.311, 9.178], [4.516, 2.015, 8.586], [3.914, 4.692, 17.185], [9.978, 0.842, 7.531], [9.97, 1.032, 5.915], [5.452, 10.163, 7.631], [8.366, 7.775, 5.492], [2.335, 2.944, 10.094], [2.732, 6.909, 7.188], [2.814, 1.023, 11.795], [0.962, 0.732, 5.307], [0.536, 2.261, 12.2], [1.341, 9.766, 14.263], [1.274, 7.114, 10.297], [9.45, 2.54, 5.555], [2.49, 1.681, 7.045], [1.375, 4.617, 18.373], [7.912, 9.303, 5.833], [6.115, 8.91, 11.385], [6.454, 9.061, 9.797], [9.066, 6.73, 6.546], [6.044, 3.375, 13.398], [4.341, 6.862, 6.843], [4.889, 5.607, 5.938], [10.46, 8.937, 13.9], [9.337, 5.275, 5.864], [9.747, 3.689, 9.076], [5.583, 7.504, 11.944], [0.046, 7.358, 6.876], [9.219, 4.476, 10.442], [7.446, 9.494, 12.166], [7.828, 9.237, 7.466], [9.594, 9.554, 21.708], [6.42, 4.035, 17.435], [3.966, 2.522, 19.651], [0.207, 0.805, 21.429], [6.926, 7.804, 22.799], [5.774, 2.554, 23.238], [4.335, 2.552, 21.719], [2.966, 9.546, 23.181], [0.996, 1.01, 18.599], [0.522, 6.055, 23.244], [10.267, 10.382, 16.783], [5.775, 6.058, 23.238], [6.42, 6.527, 15.616], [9.396, 2.724, 19.568], [6.927, 4.305, 22.804], [2.965, 6.049, 23.192], [4.448, 9.632, 19.616], [0.208, 4.303, 21.432], [9.592, 2.555, 21.711], [3.238, 7.996, 19.051], [2.929, 0.803, 21.233], [5.455, 4.302, 21.422], [2.966, 2.545, 23.197], [7.046, 9.154, 18.237], [9.593, 6.055, 21.707], [9.454, 9.372, 19.599], [0.523, 2.552, 23.248], [9.264, 4.248, 17.555], [6.88, 6.157, 18.826], [2.882, 2.273, 17.392], [9.283, 7.823, 17.492], [6.668, 0.69, 19.131], [10.414, 5.957, 17.83], [4.42, 8.969, 14.372], [8.364, 9.589, 16.587], [5.456, 7.801, 21.413], [4.338, 6.051, 21.718], [2.932, 7.79, 21.233], [8.214, 2.558, 23.176], [8.077, 7.739, 19.185], [8.12, 0.955, 17.665], [3.99, 6.062, 19.544], [1.675, 7.8, 22.818], [1.673, 4.3, 22.824], [8.182, 4.304, 21.219], [0.44, 2.431, 16.105], [5.608, 5.912, 17.242], [8.182, 0.809, 21.219], [6.923, 0.805, 22.802], [9.385, 6.086, 19.57], [3.056, 0.745, 18.98], [8.214, 9.555, 23.169], [3.171, 4.267, 19.084], [1.388, 7.44, 18.285], [9.922, 1.986, 17.79], [2.93, 4.292, 21.24], [0.524, 9.552, 23.245], [4.339, 9.551, 21.71], [1.975, 9.523, 19.685], [1.675, 0.8, 22.82], [4.49, 7.726, 17.411], [0.21, 7.805, 21.424], [7.824, 4.142, 19.02], [5.775, 9.554, 23.232], [8.214, 6.058, 23.171], [0.584, 5.877, 15.901], [8.185, 7.802, 21.217], [9.154, 8.979, 14.825], [2.814, 9.825, 17.291], [5.453, 0.804, 21.417], [0.518, 9.344, 18.402], [4.725, 9.491, 16.31], [10.076, 9.55, 12.45], [3.311, 3.195, 14.85], [2.951, 9.29, 12.729], [6.687, 6.376, 13.476], [6.142, 2.47, 14.721], [7.363, 4.219, 13.133], [1.857, 4.018, 16.234], [5.82, 0.42, 13.81], [6.729, 2.536, 19.522], [4.556, 1.493, 10.572], [2.86, 3.678, 12.315], [8.431, 1.34, 12.394], [4.966, 10.07, 11.704], [5.168, 0.762, 17.789], [4.906, 2.583, 16.553], [4.95, 4.676, 13.508], [9.297, 3.377, 12.502], [1.878, 0.767, 15.862], [10.499, 4.713, 13.635], [6.641, 9.968, 15.604]]}, "notes_on_the_results": {"known_limit": "Where our DFT code holds a lanthanide's 4f shell in the core, it uses pslibrary's PAW files with an added f projector. That projector was set by agreement with VASP, so a repeat in VASP isn't wholly independent. "}, "run_times": ["melt and quench of 2 cells with the learned potential PET-MAD, 64 runs (164 atoms): 1,991 to 6,834 s each on 4 vCPUs (AMD EPYC, Intel Xeon).", "r²SCAN relaxation in our DFT code, 128 runs (164 atoms): 151 to 884 s each on 16 vCPUs (AMD EPYC, Intel Xeon).", "HSE06 single point in our DFT code, 4 runs (164 atoms): 485 to 964 s each on 16 vCPUs (AMD EPYC, Intel Xeon)."]}